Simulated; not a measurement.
{"formula": "Ca2NpIr3", "space_group": "R-3m", "property": "Mössbauer parameters", "of": {"nucleus": "193Ir"}, "method": {"name": "r²SCAN", "program": "dft", "known_error": "These runs use the DFT code's usual PAW data, as the ground state did."}, "notes": ["The hyperfine field rests on the calculated magnetic order, leaves out its orbital and dipolar parts, which can be as large, and isn't given as a value. It has hardly been tested at this nucleus, and may be several times off.", "Spin–orbit coupling is left out, which can move the gradients at and beside Np and Ir. In our tests it moved some heavy elements' by next to nothing, and Bi's in Bi₂Se₃ by over half.", "The gradients are those of the magnetic state, whose order, uneven filling of the orbitals or slight distortion can give a site a gradient or an asymmetry that the structure's symmetry forbids.", "The remaining notes are on the crystal's structure and ground state.", "A partly filled 5f shell has several states in r²SCAN, and a calculation can end in one that is up to 0.1 eV per atom above the lowest, with another gap and another ranking of the magnetic orders. In our tests, r²SCAN's volumes for metals with moments on uranium, plutonium or americium ran from 6% too small to 15% too large.", "The ground state's moments on neptunium are the spins alone, without the orbital moments that spin–orbit coupling brings. The real moments on neptunium, and their order, may be quite different, and in many such metals they vanish.", "DFT can miss strong correlation in the 5f bands of neptunium, so the real states at the Fermi level may be quite different.", "r²SCAN can give a metal moments that are too large, or that the real one lacks, and can choose the wrong order."], "values": {"sites": {"Ir": {"isomer_shift_mm_per_s": 1.31, "quadrupole_splitting_mm_per_s": 8.05, "Vzz_1e21_V_per_m2": 52.2, "asymmetry": 0.01, "Vzz_axis": "towards a neighbouring Np", "contact_hyperfine_field_T": null}}}, "structure": {"cell": {"a": 5.761, "c": 12.374}, "sites": [["Ca", "6c", 0, 0, 0.3782], ["Np", "3a", 0, 0, 0], ["Ir", "9d", 0.5, 0, 0.5]], "relaxed_in": "r²SCAN", "starting_structure": "a guess, made by putting other elements into another crystal's structure, and relaxing or resizing it with learned potentials"}, "ground_state": {"method": "r²SCAN", "program": "dft", "energy_above_hull_meV_per_atom": 0, "magnetic_order": "ferromagnetic"}, "notes_on_the_results": {"notes": ["The parameters are for atoms at rest. Velocities are for the γ ray of 73 keV. The splitting has the sign of eQVzz, for the ground level's tabulated quadrupole moment Q of +751 mb (Stone, IAEA, INDC(NDS)-0833, 2021).", "At Ir the calculation gives a contact hyperfine field of −6.5 T, counted as positive along the crystal's net spin moment.", "By Löwdin's projections in the DFT code, Ir's d orbitals hold 7.96 electrons, and dxy + dx²−y² − (dxz + dyz)/2 − dz² is +0.21, with z along the axis of Vzz. These counts move charge from anions to cations, so they compare only between sites with like neighbours, and to about 0.03 electron. A positive imbalance makes Vzz more positive, but uneven p orbitals, which aren't counted, often outweigh it.", "The isomer shift is against Ir metal, from the density at the nucleus by a straight line that is fitted to the measured shifts of 7 sites. So few sites make the known error itself unsure, and five of them are complex ions, which we calculated in salts of our own choice."]}, "run_times": {"this_property": ["r²SCAN single point with electric field gradients (6 atoms, 3,872 k-points, spin-polarised): 10 min on 4 vCPUs (Intel Xeon).", "r²SCAN single point with electric field gradients on a coarser k-mesh as a check (6 atoms, 12×12×12 k-mesh, spin-polarised): 78 s on 4 vCPUs (Intel Xeon).", "r²SCAN single point (6 atoms, 784 k-points, spin-polarised): 40 s on 4 vCPUs (Intel Xeon).", "Together these used 49 vCPU-minutes."]}}